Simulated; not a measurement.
{"formula": "ScPd6Bi", "space_group": "P4/mmm", "property": "band gap", "method": {"name": "HSE06, without phonons or spin–orbit coupling, but for the values that name the coupling", "program": "dft", "known_error": "In our tests HSE06 closed several narrow gaps, of up to 0.3 eV, and an optical one of 0.75 eV. A zero can also be false where the real crystal has a lower symmetry."}, "values": {"band_gap_eV": 0.0, "band_gap_with_spin_orbit_eV": 0.0}, "structure": {"cell": {"a": 4.031, "c": 8.086}, "sites": [["Sc", "1a", 0, 0, 0], ["Pd", "1c", 0.5, 0.5, 0], ["Pd", "1d", 0.5, 0.5, 0.5], ["Pd", "4i", 0, 0.5, 0.2409], ["Bi", "1b", 0, 0, 0.5]], "relaxed_in": "r²SCAN", "starting_structure": "a calculated one from the Alexandria database"}, "ground_state": {"method": "r²SCAN", "program": "dft", "energy_above_hull_meV_per_atom": 0, "band_gap_eV": 0.0, "band_gap_with_spin_orbit_eV": 0.0, "magnetic_order": "none"}, "notes_on_the_results": {"notes": ["When HSE06 is made self-consistent with spin–orbit coupling, there is still no gap."]}, "run_times": {"this_property": ["HSE06 single point with band energies (8 atoms, 128 k-points, bands at 4 k-points): 16 s on 16 vCPUs (AMD EPYC).", "r²SCAN+SOC single point with band energies (8 atoms, 192 k-points, with a search for the band edges over many further k-points): 26 s on 16 vCPUs (AMD EPYC).", "HSE06+SOC single point with band energies (8 atoms, 128 k-points, bands at 2 k-points): 81 s on 32 vCPUs (AMD EPYC).", "Together these used 54 vCPU-minutes."]}}